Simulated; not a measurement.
{"formula": "Dy4GaSbS9", "space_group": "Aea2", "property": "relaxed structure and ground state", "method": {"name": "PBEsol", "program": "VASP 6.6.1", "in_general": "The crystal is relaxed with density functional theory in VASP, a plane-wave PAW code, using PBEsol, a GGA functional, with spin. DFT starts from a learned potential's guess (PET-MAD or PET-OMat) where that lies near the starting structure, and from the starting structure too where the guess goes far. A few collinear magnetic orders are tried wherever a moment survives, and the relaxation keeps the starting symmetry unless such an order lowers it. All this is at 0 K, for perfectly ordered crystals, without zero-point energy, spin–orbit coupling, a Hubbard U or long-range dispersion forces. VASP gives the energies, forces and stresses, and our own optimiser moves the atoms and the cell, with the stress corrected for the finite cutoff.", "caveats": ["Holding 4f in the core can leave false steps in formation energy against La and Lu, which keep it in the valence. We haven't measured them in PBEsol. A frozen 4f shell overstates the lanthanides' contraction. In our r²SCAN tests against measured cells, insulators' volumes were typically 2% too large with Pr or Nd and 1 to 2% too small with Dy to Tm, against 0.5% too large with Y, La or Lu.", "Our PAW files hold the 4f electrons of Dy in the core, as those of a trivalent ion, so its 4f moments and levels are left out unless a method treats that shell by name."]}, "notes": ["Dy is calculated as trivalent, with its 4f electrons held in the core, so their moment and levels are left out.", "Holding 4f in the core can leave false steps in formation energy against La and Lu, which keep it in the valence. We haven't measured them in PBEsol. A frozen 4f shell overstates the lanthanides' contraction. In our r²SCAN tests against measured cells, insulators' volumes were typically 2% too large with Pr or Nd and 1 to 2% too small with Dy to Tm, against 0.5% too large with Y, La or Lu."], "values": {"volume_Å3_per_atom": 21.03, "density_g_per_cm3": 5.95, "formation_energy_eV_per_atom": -1.607, "band_gap_eV": 2.09, "least_direct_gap_eV": 2.16, "magnetic_order_without_4f_moments": "none"}, "structure": {"cell": {"a": 13.341, "b": 13.605, "c": 13.904}, "sites": [["Dy", "8b", 0.1012, 0.1734, 0], ["Dy", "8b", 0.1032, 0.1087, 0.4524], ["Dy", "8b", 0.1844, 0.1663, 0.7194], ["Dy", "8b", 0.1852, 0.3911, 0.4922], ["Ga", "8b", 0.0912, 0.3946, 0.2279], ["Sb", "8b", 0.1133, 0.416, 0.7615], ["S", "4a", 0, 0, 0.0081], ["S", "4a", 0, 0, 0.6319], ["S", "8b", 0.0118, 0.1976, 0.8217], ["S", "8b", 0.0674, 0.2533, 0.5773], ["S", "8b", 0.0824, 0.0952, 0.2547], ["S", "8b", 0.1003, 0.407, 0.9385], ["S", "8b", 0.1916, 0.3008, 0.1319], ["S", "8b", 0.1976, 0.4893, 0.3179], ["S", "8b", 0.243, 0.234, 0.3863], ["S", "8b", 0.2471, 0.0576, 0.0724]], "relaxed_in": "PBEsol", "starting_structure": "a measured one from the Crystallography Open Database", "before_relaxation": {"space_group": "Aea2", "cell": {"a": 13.476, "b": 13.81, "c": 14.011}, "sites": [["Dy", "8b", 0.1007, 0.1714, 0], ["Dy", "8b", 0.1037, 0.1111, 0.448], ["Dy", "8b", 0.183, 0.1655, 0.717], ["Dy", "8b", 0.1869, 0.3905, 0.4901], ["Ga", "8b", 0.0917, 0.3945, 0.2268], ["Sb", "8b", 0.113, 0.4199, 0.7597], ["S", "4a", 0, 0, 0.0085], ["S", "4a", 0, 0, 0.6344], ["S", "8b", 0.0104, 0.1956, 0.8212], ["S", "8b", 0.0681, 0.2534, 0.5738], ["S", "8b", 0.0818, 0.0944, 0.2499], ["S", "8b", 0.0991, 0.4103, 0.9335], ["S", "8b", 0.1902, 0.301, 0.1311], ["S", "8b", 0.1966, 0.4888, 0.3156], ["S", "8b", 0.2453, 0.2338, 0.3845], ["S", "8b", 0.2485, 0.0574, 0.0693]]}}, "measured": ["Measured at an unlisted temperature: a = 13.476 Å, b = 13.810 Å and c = 14.011 Å (Chen et al., Journal of the American Chemical Society, 2011; COD 4105843). The relaxed volume is 3.2% smaller. In the measured cell, the relaxed fractional coordinates put every atom within 0.07 Å of its measured place."], "notes_on_the_results": {"notes": ["Relaxed Dy₄GaSbS₉: space group Aea2, 60 atoms in the primitive cell, 21.03 Å³ per atom, 5.95 g/cm³", "Neighbours: Dy1 has 7 S (6 at 2.68 to 2.80 and 1 at 3.29 Å) [2 more S at 3.71 to 3.79 Å]. Dy2 has 7 S (6 at 2.67 to 2.77 and 1 at 3.21 Å) [2 more S at 3.55 to 3.63 Å]. Dy3 has 8 S (6 at 2.68 to 2.78 and 2 at 3.29 to 3.56 Å). Dy4 has 7 S at 2.66 to 2.97 Å [1 more S at 3.74 Å]. Ga has 4 S at 2.27 to 2.31 Å [GaS₄ tetrahedron, angles 106 to 112°]. Sb has 4 S (2 at 2.47, 1 at 2.62 and 1 at 2.82 Å) [SbS₄, all to one side, with angles of 79 to 157°; 2 more S at 3.37 to 3.44 Å]. S1 has 4 Dy (2 at 2.72 and 2 at 2.89 Å). S2 has 2 Ga at 2.31 Å (109° apart) and 4 Dy (2 at 3.21 and 2 at 3.56 Å). S3 has 1 Ga at 2.27 Å and 2 Dy at 2.74 and 2.77 Å. S4 and S9 have 4 Dy at 2.67 to 2.78 Å. S5 has 2 Sb at 2.47 and 2.62 Å and 2 Dy at 2.77 and 3.29 Å. S6 has 1 Sb at 2.47 Å and 4 Dy at 2.73 to 3.29 Å. S7 has 1 Ga at 2.28 Å and 3 Dy (1 at 2.75, 1 at 2.80 and 1 at 2.83 Å). S8 has 1 Ga at 2.29 Å, 2 Dy at 2.77 and 2.78 Å and 1 Sb at 2.82 Å. S10 has 4 Dy at 2.66 to 2.70 Å. The shortest Dy–Sb distance is 3.58 Å, Ga–Ga 3.76 Å, Dy–Ga 3.77 Å, Sb–Sb 3.79 Å, Dy–Dy 3.92 Å and Ga–Sb 3.98 Å.", "Formation energy: −1.607 eV per atom, from hcp Dy (space group P6_3/mmc), α-Ga (space group Cmce), rhombohedral Sb (space group R-3m) and orthorhombic S₈ (space group Fddd).", "Magnetism: no moments survive from a start with parallel spins. Dy's 4f moment is left out, since its 4f electrons are held in the core.", "Band gap (PBEsol): 2.09 eV, indirect, from a point near k = (0.33, 0, 0) to the zone-boundary point k = (0, 0, 1). The least direct gap is 2.16 eV, at a point near k = (0.22, 0, 0). Here k is in the reciprocal axes of the conventional cell."]}, "run_times": {"this_calculation": ["The learned potential PET-OMat, first guess at the structure, which DFT may not use (60 atoms): 9 s on 4 vCPUs (Intel Xeon).", "VASP, PBEsol single point, 2 runs (60 atoms): 4.6 min (4 k-points, spin-polarised, light settings) and 52 min (3×3×3 k-mesh) on 32 vCPUs.", "The learned potential PET-OMat, finite-difference Hessian to precondition DFT's relaxation (60 atoms): 17 s on 4 vCPUs (Intel Xeon).", "VASP, PBEsol relaxation (60 atoms, 4 k-points, 4 steps): 14 min on 32 vCPUs (AMD EPYC).", "VASP, PBEsol single point with band energies (60 atoms, 8 k-points, bands at 68 k-points): 43 min on 32 vCPUs (AMD EPYC).", "Together these used 60 vCPU-hours."]}}